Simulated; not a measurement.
{"material": "amorphous Si₇₅La₂₅ oxynitride with 67% N", "nominal_atomic_percent": {"La": 10.4, "N": 39.14, "O": 19.28, "Si": 31.19}, "how_its_cells_were_made": "The learned potential PET-MAD-S 1.6 cooled 6 melts of about 100 atoms (starting temperature 3600 to 4100 K) at 79 to 89 K/ps, with its pressure corrected to DFT's, to 45% of their starting temperature, and then to 300 K in a few ps. VASP, in r²SCAN+rVV10 without spin, then relaxed each glass's atoms and volume at 0 K. Springs kept the hot anions from pairing. So fast a quench leaves more disorder than a real glass has, and the composition may really crystallise or unmix.", "cell": "Number 2 of 6. One cell's values scatter about the glass's.", "atoms_in_the_cell": {"La": 11, "N": 39, "O": 20, "Si": 31}, "structure": {"method": "A learned potential's quench, last relaxed in r²SCAN+rVV10 by our DFT code.", "cubic_cell_side_angstrom": 10.974, "positions_angstrom": {"La": [[9.74, 7.69, 2.48], [1.16, 5.32, 0.53], [8.11, 0.93, 9.41], [8.54, 6.05, 10.79], [5.43, 2.11, 6.06], [6.31, 8.43, 8.53], [4.18, 8.55, 0.95], [1.68, 0.9, 10.95], [8.82, 6.08, 6.54], [3.67, 3.06, 2.77], [10.35, 1.91, 6.15]], "N": [[6.66, 6.43, 4.07], [1.72, 3.22, 7.03], [5.18, 4.5, 3.67], [4.84, 4.54, 8.16], [8.8, 10.29, 2.26], [6.23, 6.07, 10.07], [10.88, 9.34, 8.99], [10.11, 1.32, 3.77], [10.06, 1.09, 0.05], [6.07, 10.57, 6.31], [5.04, 0.74, 3.86], [6.43, 6.29, 7.25], [1.74, 7.77, 4.95], [4.06, 1.34, 1.04], [1.24, 0.88, 8.59], [6.44, 2.26, 10.57], [0.96, 10.38, 6.22], [0.22, 9.72, 0.92], [6.7, 4.69, 1.37], [7.2, 7.97, 1.84], [2.57, 9.5, 7.83], [4.15, 7.33, 8.29], [0.6, 2.8, 1.61], [10.19, 8.21, 6.42], [2.22, 8.41, 10.34], [2.43, 9.0, 2.55], [2.09, 4.68, 9.36], [4.45, 7.5, 3.49], [3.96, 6.12, 5.76], [5.92, 10.34, 1.45], [10.87, 9.52, 3.8], [3.58, 2.26, 9.27], [8.3, 9.85, 10.83], [3.41, 0.96, 6.71], [10.15, 4.02, 10.53], [4.34, 3.96, 10.94], [3.72, 9.62, 5.12], [8.05, 4.55, 8.67], [10.71, 7.15, 0.16]], "O": [[9.48, 6.39, 4.35], [8.69, 10.47, 5.09], [8.61, 2.81, 1.34], [8.08, 4.21, 3.66], [10.59, 4.76, 7.99], [6.24, 2.2, 2.25], [6.34, 9.24, 4.12], [8.43, 9.97, 7.65], [10.23, 5.21, 2.33], [4.24, 6.25, 1.06], [7.94, 1.4, 6.72], [4.59, 9.4, 9.71], [8.74, 7.55, 8.59], [1.83, 4.97, 4.74], [1.56, 6.03, 7.07], [1.43, 0.52, 2.56], [10.15, 4.02, 5.09], [3.67, 3.18, 5.14], [9.68, 2.34, 8.41], [1.45, 2.49, 4.25]], "Si": [[2.24, 6.31, 5.64], [9.6, 4.84, 3.8], [10.1, 2.71, 0.67], [9.63, 10.56, 0.72], [9.57, 3.84, 8.94], [5.37, 0.74, 2.17], [3.65, 4.03, 9.35], [1.26, 4.68, 7.92], [0.54, 8.53, 10.53], [0.41, 8.9, 5.43], [5.36, 5.33, 0.37], [2.14, 3.48, 5.38], [2.54, 1.75, 7.91], [9.65, 8.74, 7.93], [2.83, 10.38, 6.37], [4.71, 2.23, 10.69], [6.25, 7.87, 3.27], [0.52, 1.84, 3.02], [7.03, 2.97, 1.05], [9.54, 10.74, 3.73], [6.73, 4.93, 3.13], [7.41, 9.63, 1.34], [3.3, 8.57, 9.01], [7.72, 10.81, 6.34], [4.94, 6.06, 4.35], [4.69, 6.13, 7.31], [1.05, 10.25, 8.03], [3.09, 8.47, 4.02], [1.05, 9.88, 2.49], [5.28, 10.3, 4.81], [6.48, 5.19, 8.62]]}}, "density": {"method": "The volume that VASP's r²SCAN+rVV10 gave after the learned potential's quench.", "known_error": "It was 4% from the measured density (root mean square) in 45 oxide glasses and dense films.", "g_per_cm3": 4.1}, "thermal_conductivity": {"method": "Calculated by the harmonic theory of Allen and Feldman, in r²SCAN+rVV10 without spin, by our plane-wave PAW DFT code. That relaxed the cell's atoms again at its volume, to 0.003 eV/Å, and found its force constants by perturbation theory, at 500 eV and Γ. They were interpolated to 4×4×4 wavevectors, with the long-ranged forces of the Born charges. A mode's diffusivity sums its couplings to the others by the heat flux, and we gave that sum's delta function a Gaussian's standard deviation of 1.5 meV, which is four spacings of the lower half of the modes. The modes have Bose–Einstein statistics, and the structure is frozen at every temperature. Anharmonicity, the long free paths of sound waves, any electrons' heat and a film's interfaces are left out.", "known_error": "It usually reads low, and it failed its check on films. For about 55 bulk oxide glasses at room temperature, it gave a median 0.8 of the measured value, and 0.65 to 1.1 for eight in ten. About a quarter of those were measured as diffusivities, which we multiplied by our own heat capacities. For 19 oxide and nitride films the median was 0.8 too, but that range was 0.5 to 1.6, and it predicted the changes between one laboratory's films no better than assuming none. In–Zn and In–Ga–Zn oxides read 0.45 to 0.75, and no oxide of Hf or Zr could be checked. Other temperatures are nearly unchecked, and the cold values can be much lower still, as Si₃N₄'s was at 100 K.", "at_300_k_w_per_m_k": 0.803, "along_x_y_and_z_at_300_k_w_per_m_k": [0.846, 0.744, 0.819], "by_temperature_w_per_m_k": {"100 K": 0.343, "150 K": 0.509, "200 K": 0.636, "250 K": 0.731, "300 K": 0.803, "400 K": 0.9, "500 K": 0.959, "600 K": 0.996}}, "dielectric_response": {"method": "Perturbation theory in r²SCAN+rVV10 by our DFT code, on a shifted 2×2×2 mesh, with the ions' part from the harmonic modes at Γ. One soft mode can dominate that part in a cell.", "known_error": "These weren't themselves checked against measurements. In 356 oxide cells both constants were a median 2% above those of a method in VASP, whose static constant erred by about 25% against measured oxides. That one was 1.6 to 1.8 times too high for five of nine films with much La or Zr, and only 0.4 to 0.6 of the four highest measured constants, those of Nb₂O₅, SrTa₂O₆, LaLuO₃ and a bismuth borate.", "electronic_dielectric_constant": 4.11, "static_dielectric_constant": 15.5, "mean_born_charges_e": {"La": 4.01, "N": -2.55, "O": -2.15, "Si": 3.17}}, "run_times": ["r²SCAN+rVV10 relaxation, perturbation theory with a field and Allen–Feldman sums in our DFT code (101 atoms): 449 s on 16 vCPUs (AMD EPYC)."]}